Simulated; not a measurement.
{"material": "amorphous Si₈₂Y₁₂Al₆ oxynitride with 56% N", "family": "silicate glasses and oxynitrides", "design": {"base": "Si", "second": "Al", "second_percent": 6, "third": "Y", "third_percent": 12, "fourth": null, "fourth_percent": 0, "nitrogen": 56}, "nominal_atomic_percent": {"Al": 2.41, "N": 33.53, "O": 26.34, "Si": 32.9, "Y": 4.82}, "method": "One cell of this glass, which learned potentials quenched from the melt and DFT then relaxed. One cell's values scatter about the glass's. Springs kept the hot anions from pairing. So fast a quench leaves more disorder than a real glass has, and the composition may really crystallise or unmix. VASP then calculated the cells in r²SCAN+rVV10 at one k-point, without spin. A cell counts as relaxed if no force is over 0.15 eV/Å. A learned potential proposes how the ions follow a strain or a field, and directions in which it slides are pinned. That can leave one cell's modulus a fifth too high. The moduli are Voigt's averages, an upper bound. Neighbours are counted within 1.32 times the cation's usual distance to its three nearest anions, and their means are over the cations. The mean bond length averages each kind of bond's median. The formation energy is from the elements' crystals and molecules, whose runs had their own cutoff and k-meshes, with no correction. The electrons' responses are plain r²SCAN's. The spectrum is of independent electrons on a finer mesh, with the empty bands raised by HSE06's shift. Tauc's line is fitted where α is 30,000 to 200,000 per cm, and no gap is given where it ends well below the cells' lowest transitions. The index is at 633 nm, from ε∞ in a finite field, with that spectrum's dispersion.", "check_against_measurements": {"summary": "Against measurements on dense films and bulk glasses of oxides and oxynitrides, this method's mean error, and its root-mean-square error in a change, were: density 1% low and 5% (45 cases); Young's modulus 18% low and 21% (29 cases); index 1% high and 3% (34 cases); dielectric constant κ 3% low and 37% (76 cases); Tauc gap 13% low and 23% (31 cases, and 1 with no value). Over amorphous materials of all sorts, they were 1% high and 2% for 50 bond lengths, and 1% high and 13% for 53 coordination numbers. No formation energy or thermal conductivity was compared.", "properties": {"density": {"bar": "met", "least_change_taken_as_resolved": "12%"}, "Young's modulus": {"bar": "missed, with an error in a change of 21% (23% among films), against a bar of 11% and 64% for predicting no change", "least_change_taken_as_resolved": "26%"}, "refractive index": {"bar": "missed, with an error in a change of 4.1% among films, against a bar of 3.5% and 19% for predicting no change", "least_change_taken_as_resolved": "7%"}, "dielectric constant κ": {"bar": "missed, with an error in a change of 37% (45% among films), against a bar of 15% and 90% for predicting no change", "least_change_taken_as_resolved": "45%"}, "Tauc gap": {"bar": "missed, with an error in a change of 23%, against a bar of 9% and 39% for predicting no change", "least_change_taken_as_resolved": "26%"}, "mean bond length": {"bar": "missed, with an error in a change of 2.7% among films, against a bar of 2% and 22% for predicting no change", "least_change_taken_as_resolved": "4%"}, "mean coordination number": {"bar": "missed, with an error in a change of 13% (15% among films), against a bar of 10% and 69% for predicting no change", "least_change_taken_as_resolved": "17%"}}}, "atoms_in_the_cell": {"Al": 3, "N": 34, "O": 27, "Si": 33, "Y": 5}, "density_g_per_cm3": 3.263, "youngs_modulus_gpa": 168.013, "mean_coordination": 4.341, "mean_bond_length_angstrom": 1.832, "formation_energy_ev_per_atom": -1.985, "static_dielectric_constant": 8.661, "refractive_index": 1.881, "tauc_gap_ev": 5.249, "bulk_modulus_gpa": 114.403, "shear_modulus_gpa": 66.925, "electronic_dielectric_constant": 3.456, "hse06_gap_between_levels_at_gamma_ev": 5.046, "failures": [], "structure_from_the_learned_potential": {"cubic_cell_side_angstrom": 10.64, "positions_angstrom": {"Al": [[0.186, 7.749, 5.419], [4.796, 8.712, 1.122], [1.116, 6.72, 8.465]], "N": [[3.418, 3.32, 7.098], [8.031, 8.575, 8.366], [0.907, 8.528, 1.892], [6.051, 3.666, 2.594], [6.099, 9.504, 2.127], [3.604, 5.9, 5.944], [7.424, 10.27, 4.68], [5.368, 1.113, 3.636], [10.256, 10.552, 3.499], [8.853, 8.758, 1.388], [6.091, 4.833, 6.333], [5.355, 7.651, 7.724], [7.373, 6.261, 1.811], [9.274, 7.891, 3.683], [2.933, 6.537, 3.525], [6.552, 6.106, 9.681], [3.239, 10.012, 3.011], [8.645, 3.607, 6.447], [4.357, 1.779, 1.253], [6.23, 2.068, 6.08], [10.049, 10.127, 8.451], [6.537, 3.412, 8.61], [1.941, 4.054, 4.507], [4.69, 6.83, 1.302], [4.323, 8.454, 5.151], [9.551, 9.117, 5.9], [10.147, 6.233, 1.584], [7.075, 7.634, 5.56], [7.943, 5.051, 4.146], [6.39, 8.398, 10.584], [0.33, 0.966, 6.13], [1.404, 9.059, 5.054], [8.732, 3.802, 1.684], [4.088, 5.283, 8.739]], "O": [[10.529, 4.431, 10.249], [3.266, 9.356, 0.527], [4.78, 0.869, 9.205], [10.037, 3.087, 4.206], [10.532, 7.389, 7.36], [2.609, 1.985, 3.135], [5.567, 6.204, 4.061], [0.528, 7.38, 9.939], [2.152, 3.148, 9.644], [3.27, 0.297, 5.478], [7.762, 0.571, 1.973], [0.807, 3.706, 1.967], [2.609, 7.486, 8.001], [2.025, 0.529, 8.272], [1.502, 0.426, 1.234], [3.395, 4.32, 2.042], [0.715, 6.138, 5.315], [0.109, 2.327, 8.28], [4.59, 3.486, 4.649], [1.434, 5.008, 8.012], [2.099, 6.237, 0.94], [5.247, 3.973, 0.092], [5.797, 10.072, 6.688], [7.719, 0.02, 10.206], [7.629, 2.43, 4.06], [7.808, 0.613, 7.587], [10.466, 1.902, 0.127]], "Si": [[0.757, 7.158, 0.858], [5.946, 2.625, 4.194], [6.629, 7.695, 8.954], [5.664, 8.502, 6.247], [8.791, 7.143, 2.112], [10.145, 4.57, 1.223], [7.421, 9.62, 0.974], [2.136, 9.698, 1.73], [6.953, 0.519, 6.16], [4.219, 6.888, 4.565], [10.084, 9.151, 2.608], [8.602, 3.562, 4.765], [7.484, 4.624, 2.48], [0.167, 10.316, 5.094], [0.484, 0.719, 7.785], [2.122, 5.639, 4.79], [7.037, 3.45, 6.978], [6.649, 0.088, 3.171], [3.928, 6.664, 7.697], [4.776, 3.4, 1.554], [2.78, 4.157, 8.422], [8.231, 8.72, 4.853], [0.42, 2.968, 9.773], [8.357, 10.256, 8.759], [3.005, 9.586, 4.709], [6.26, 6.735, 0.629], [2.082, 3.486, 2.985], [3.882, 1.009, 2.779], [6.798, 5.901, 5.112], [3.345, 6.066, 1.924], [5.666, 4.701, 9.271], [4.408, 4.274, 6.053], [9.585, 8.682, 7.583]], "Y": [[4.09, 1.163, 7.142], [2.858, 0.905, 10.263], [9.794, 1.783, 2.245], [0.406, 3.273, 6.144], [6.286, 1.834, 10.228]]}}, "structure_relaxed_by_dft": {"cubic_cell_side_angstrom": 10.631, "positions_angstrom": {"Al": [[0.18, 7.744, 5.42], [4.793, 8.705, 1.123], [1.108, 6.717, 8.453]], "N": [[3.407, 3.321, 7.088], [8.029, 8.57, 8.363], [0.911, 8.511, 1.894], [6.039, 3.668, 2.595], [6.092, 9.497, 2.124], [3.601, 5.902, 5.937], [7.421, 10.263, 4.678], [5.363, 1.117, 3.627], [10.248, 10.54, 3.497], [8.848, 8.746, 1.392], [6.091, 4.824, 6.33], [5.351, 7.647, 7.715], [7.362, 6.25, 1.808], [9.268, 7.875, 3.687], [2.931, 6.538, 3.514], [6.549, 6.1, 9.66], [3.238, 10.001, 3.012], [8.646, 3.595, 6.445], [4.337, 1.788, 1.257], [6.229, 2.073, 6.071], [10.045, 10.126, 8.444], [6.525, 3.392, 8.61], [1.949, 4.051, 4.507], [4.683, 6.822, 1.29], [4.33, 8.45, 5.142], [9.553, 9.122, 5.898], [10.134, 6.222, 1.583], [7.08, 7.627, 5.563], [7.941, 5.044, 4.14], [6.387, 8.393, 10.573], [0.336, 0.977, 6.119], [1.411, 9.053, 5.056], [8.709, 3.786, 1.659], [4.086, 5.281, 8.729]], "O": [[10.516, 4.428, 10.23], [3.262, 9.338, 0.522], [4.78, 0.852, 9.224], [10.041, 3.078, 4.201], [10.515, 7.378, 7.349], [2.59, 1.978, 3.139], [5.566, 6.194, 4.065], [0.516, 7.383, 9.925], [2.152, 3.146, 9.634], [3.286, 0.306, 5.475], [7.751, 0.572, 1.964], [0.801, 3.702, 1.96], [2.599, 7.489, 7.989], [2.023, 0.538, 8.268], [1.5, 0.425, 1.245], [3.381, 4.315, 2.044], [0.714, 6.136, 5.307], [0.108, 2.33, 8.267], [4.59, 3.485, 4.645], [1.428, 5.008, 8.005], [2.089, 6.215, 0.926], [5.233, 3.982, 0.092], [5.801, 10.068, 6.692], [7.708, 0.019, 10.196], [7.629, 2.434, 4.053], [7.804, 0.626, 7.585], [10.459, 1.894, 0.12]], "Si": [[0.751, 7.148, 0.853], [5.944, 2.621, 4.196], [6.62, 7.689, 8.944], [5.666, 8.498, 6.241], [8.777, 7.131, 2.116], [10.123, 4.561, 1.21], [7.418, 9.607, 0.973], [2.134, 9.68, 1.735], [6.951, 0.526, 6.155], [4.218, 6.887, 4.552], [10.081, 9.135, 2.615], [8.604, 3.56, 4.763], [7.475, 4.613, 2.474], [0.178, 10.311, 5.087], [0.485, 0.725, 7.771], [2.124, 5.638, 4.78], [7.036, 3.444, 6.981], [6.638, 0.088, 3.171], [3.921, 6.664, 7.69], [4.77, 3.403, 1.553], [2.779, 4.158, 8.413], [8.231, 8.715, 4.854], [0.421, 2.966, 9.76], [8.356, 10.254, 8.752], [3.009, 9.582, 4.712], [6.252, 6.723, 0.622], [2.07, 3.482, 2.983], [3.872, 1.01, 2.781], [6.801, 5.893, 5.114], [3.338, 6.063, 1.912], [5.663, 4.695, 9.257], [4.405, 4.272, 6.048], [9.581, 8.68, 7.58]], "Y": [[4.082, 1.155, 7.158], [2.845, 0.89, 10.261], [9.789, 1.772, 2.248], [0.415, 3.282, 6.141], [6.286, 1.832, 10.246]]}}, "run_times": ["melt and quench on the learned potential PET-MAD-S 1.6 (with VASP's single points, to correct its pressure), 6 runs (97 to 102 atoms): 5,189 to 6,749 s each on 4 vCPUs (AMD EPYC, Intel Xeon).", "r²SCAN+rVV10 relaxation in VASP, 6 runs (97 to 102 atoms): 162 to 1,116 s each on 16 vCPUs (AMD EPYC, Intel Xeon).", "r²SCAN response to a field in VASP, 4 runs (97 to 102 atoms): 624 to 1,045 s each on 16 vCPUs (AMD EPYC, Intel Xeon).", "r²SCAN+rVV10 force constants in VASP, 4 runs (97 to 102 atoms): 318 to 541 s each on 16 vCPUs (AMD EPYC, Intel Xeon).", "r²SCAN+rVV10 elastic constants in VASP, 6 runs (97 to 102 atoms): 476 to 711 s each on 16 vCPUs (AMD EPYC, Intel Xeon).", "HSE06 levels in VASP, 4 runs (97 to 102 atoms): 107 to 220 s each on 16 vCPUs (AMD EPYC, Intel Xeon).", "r²SCAN optical spectrum in VASP, 4 runs (97 to 102 atoms): 606 to 818 s each on 16 vCPUs (AMD EPYC)."]}